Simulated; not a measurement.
{"formula": "CsTc3Se4Br2", "space_group": "P2_1/c", "property": "effective masses", "method": {"name": "r²SCAN+rVV10 without spin–orbit coupling or phonons, as the bare bands' conductivity masses, averaged over each edge's carriers at 300 K", "program": "The DFT code and BoltzTraP2 26.3.1", "known_error": "In our tests against HSE06 with spin–orbit coupling, r²SCAN's mean masses were 8% off for the electrons of 12 semiconductors and 13% off for the holes of nine, which were mostly too light."}, "notes": ["A carrier's mass is the harmonic mean over directions.", "The distance to the next band is the least at one k-point, among the states within 0.1 eV of the edge.", "Values are capped at 50 mₑ. A heavier mass is only rough, and the interpolation's noise can make it far too light.", "Coordinates of k are in the reciprocal axes of the conventional cell.", "The remaining notes are on the crystal's structure and ground state.", "The gap in r²SCAN+rVV10 is typically 20 to 30% too narrow, by our tests."], "structure": {"cell": {"a": 6.551, "b": 18.659, "c": 9.91, "beta": 115.65}, "sites": [["Cs", "4e", 0.048, 0.1895, 0.0522], ["Tc", "4e", 0.1427, 0.5802, 0.1099], ["Tc", "4e", 0.1759, 0.0598, 0.6557], ["Tc", "4e", 0.2109, 0.0048, 0.4264], ["Se", "4e", 0.1068, 0.5233, 0.3292], ["Se", "4e", 0.1749, 0.6269, 0.8827], ["Se", "4e", 0.2385, 0.1367, 0.47], ["Se", "4e", 0.4849, 0.0158, 0.299], ["Br", "4e", 0.3254, 0.6968, 0.2512], ["Br", "4e", 0.4121, 0.1451, 0.8686]], "relaxed_in": "r²SCAN+rVV10", "starting_structure": "a calculated one from the Materials Project"}, "values": {"electron_mass_mₑ": 1.6, "electron_masses_by_direction_mₑ": {"at 8° from a": 0.87, "at 8° from the normal to the ab plane": 1.4, "along b": 33}, "electron_density_of_states_mass_mₑ": 2.7, "effective_density_of_conduction_states_at_300_K_per_cm3": 1.1e+20, "conduction_bottom_at": "zone-boundary point k = (0.5, 0.5, −0.5)", "distance_to_the_next_conduction_band_eV": 0.0, "hole_mass_mₑ": 1.8, "hole_masses_by_direction_mₑ": {"at 6° from the normal to the bc plane": 0.8, "at 6° from c": 2.5, "along b": "over 50"}, "hole_density_of_states_mass_mₑ": 2.4, "effective_density_of_valence_states_at_300_K_per_cm3": 9.6e+19, "valence_top_at": "Γ", "distance_to_the_next_valence_band_eV": 0.0}, "ground_state": {"method": "r²SCAN+rVV10", "program": "dft", "energy_above_hull_meV_per_atom": 0, "magnetic_order": "none"}, "notes_on_the_results": {"notes": ["Two bands meet at the conduction bottom, to within 5 meV.", "Holes, whose edge lies at Γ: 0.80 mₑ at 6° from the normal to the bc plane, 2.46 at 6° from c and 61 along b, with a harmonic mean of 1.78. Their density-of-states mass, with all bands and valleys, is 2.44 mₑ. At the edge's own wavevector, the next band lies 0.02 eV lower. Among the states within 0.1 eV of the edge, that vertical distance falls to zero."]}, "run_times": {"this_property": ["r²SCAN+rVV10 single point with band energies, 6 runs (40 atoms, 10 k-points): from 20 s (bands at 1 k-point) to 4.5 min (bands at 245 k-points) on 16 vCPUs, summing to 16 min.", "BoltzTraP2, band interpolation and Boltzmann transport (40 atoms, 13 bands, 401 irreducible k-points): 4 s on 4 vCPUs (AMD EPYC).", "Together these used 4.3 vCPU-hours."]}}